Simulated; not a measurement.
{"formula": "ZrO2", "space_group": "Pnma", "property": "electronic permittivity and Born charges", "method": {"name": "HSE06 perturbation theory, with the ions held, on the structure from r²SCAN", "program": "dft", "known_error": "In our tests of HSE06 on 19 crystals without moments, the electronic permittivity was typically 2% from the measured one, and at worst 35% too low."}, "notes": ["The indices and the reflectance, at normal incidence, hold well below the gap and above the vibrations, and the polarisability is by Clausius and Mossotti's relation. A single permittivity is a mean over directions, and the single index and the reflectance follow from the mean electronic permittivity. The principal indices are listed lowest first, and the birefringence is their spread.", "Tensors have x along a and y in the plane of a and b, and a Born tensor is that of the atom at its site's listed position, with a row for each direction of the field. An element's sites are numbered in the structure's order.", "The structure's stability wasn't tested in HSE06.", "The remaining notes are on the crystal's structure and ground state.", "The gap in r²SCAN is typically 20 to 30% too narrow, by our tests."], "values": {"electronic_permittivity": 4.45, "refractive_index": 2.11, "principal_refractive_indices": [2.067, 2.093, 2.17], "birefringence": 0.102, "reflectance_below_the_gap": 0.127, "electronic_polarisability_Å3_per_formula_unit": 4.53, "electronic_permittivity_tensor": [[4.38, 0, 0], [0, 4.71, 0], [0, 0, 4.27]], "born_charges_e": [{"site": "Zr", "mean": 5.05, "tensor": [[4.9, 0, 0.15], [0, 5.48, 0], [0.12, 0, 4.76]]}, {"site": "O1", "mean": -2.58, "tensor": [[-2.26, 0, 0.08], [0, -2.08, 0], [0.13, 0, -3.4]]}, {"site": "O2", "mean": -2.47, "tensor": [[-2.64, 0, 0.24], [0, -3.41, 0], [0.15, 0, -1.37]]}]}, "measured": ["Measured on ZrO2 (phase not stated): electronic permittivity 4.8 (refractive index squared).", "Measured on ZrO2 (phase not stated): electronic permittivity 4.8 (from refractive index squared).", "Measured on ZrO2 (phase not stated): refractive index 2.2 (mean index).", "Measured on ZrO2 (phase not stated): refractive index 2.1 (at 633 nm).", "Measured on ZrO2 (cubic, Fm-3m): refractive index 2.18 (single crystal, at 589 nm, synthetic gem cubic zirconia).", "Measured on ZrO2 (phase not stated): size of the birefringence 0.07.", "Measured on ZrO2 (baddeleyite, P21/c): size of the birefringence 0.07 (greatest minus least index).", "Measured on ZrO2 (baddeleyite, P21/c): size of the birefringence 0.07 (single crystal, at 589 nm)."], "structure": {"cell": {"a": 10.593, "b": 3.491, "c": 3.836}, "sites": [["Zr", "4c", 0.134, 0.25, 0.086], ["O", "4c", 0.2173, 0.25, 0.595], ["O", "4c", 0.4604, 0.25, 0.7077]], "relaxed_in": "r²SCAN", "starting_structure": "a calculated one from the Open Quantum Materials Database"}, "ground_state": {"method": "r²SCAN", "program": "dft", "energy_above_hull_meV_per_atom": 21, "magnetic_order": "none"}, "notes_on_the_results": {"notes": ["The remaining notes are on the crystal's structure and ground state.", "The crystal lies 21 meV per atom above another structure of this formula, a measured one (COD 2300296) in space group P2_1/c."]}, "run_times": {"this_property": ["HSE06 single point (12 atoms, 18 k-points): 7 s on 16 vCPUs (Intel Xeon).", "HSE06 DFPT permittivity and Born charges with their ground state (12 atoms, 18 k-points, further k-points of its own for the field's response): 21 s on 16 vCPUs (Intel Xeon).", "Together these used 7.5 vCPU-minutes."]}}